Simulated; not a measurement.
{"formula": "V5Au", "space_group": "Cmmm", "property": "relaxed structure and formation energy", "method": {"name": "r²SCAN", "program": "our DFT code", "known_error": "On magnetic metals in our tests, it missed measured formation enthalpies by 0.08 eV per atom and volumes by 2% on average. Its competing phases and elements may have used one too. Put on one zero, their energies agreed within 0.13 meV per atom in nine of ten, but about one magnetic run in fifty ended in another state."}, "notes": ["A learned potential took the relaxation's first steps, and DFT finished it. No distortion of lower symmetry was looked for, except any that an order of spins or orbitals brings, so the crystal may be unstable against one.", "The values with spin–orbit coupling rest on a further run, with no atom moved and the spins started along c. All the others leave it out. In our tests on six compounds, our DFT code and VASP differed by 0.01 eV per atom on average in the coupling's effect on the formation energy.", "The hull is built from a list of measured and predicted phases of these elements, in the same method. Most of those were relaxed by a learned potential and then loosely by DFT, which in a few left the potential's cell as it was.", "In our tests the cohesive energies of 22 transition metals missed by 0.4 eV per atom on average, and a compound carries its elements' errors in proportion.", "The states at the Fermi level are averaged over about 0.1 eV.", "A label such as V1 counts that element's sites, in the structure's order.", "The formation energy is relative to bcc V and fcc Au.", "Our list of phases has no other structure of this formula, so none was compared.", "r²SCAN can give a metal moments that are too large, or that the real one lacks, and can choose the wrong order."], "caution": "Some of these results are doubtful; see the notes after them.", "values": {"formation_energy_eV_per_atom": -0.058, "energy_above_hull_meV_per_atom": 30, "cohesive_energy_eV_per_atom": 4.52, "band_gap_eV": 0.0, "states_at_fermi_level_per_eV_per_atom": 0.78, "unenhanced_sommerfeld_coefficient_mJ_per_K2_per_mol_of_atoms": 1.85, "density_g_per_cm3": 8.89, "volume_Å3_per_atom": 14.06, "magnetic_order": "antiferromagnetic", "kind_of_order_is_decided_in_this_method": true, "net_moment_μB_per_formula_unit": 0.0, "formation_energy_with_spin_orbit_eV_per_atom": -0.079, "band_gap_with_spin_orbit_eV": 0.0, "states_at_fermi_level_with_spin_orbit_per_eV_per_atom": 0.79, "dimensions_of_bonding": 3, "is_polar": false, "nearest_neighbours_Å": {"V–V": 2.47, "V–Au": 2.68}, "neighbours": {"V1": "10 V (4 at 2.59, 2 at 3.11 and 4 at 3.12 Å) and 4 Au at 2.68 Å", "V2": "12 V at 2.47 to 3.12 Å and 2 Au at 2.72 Å", "V3": "12 V (8 at 2.47 to 2.68 and 4 at 3.01 to 3.11 Å) and 2 Au at 3.00 Å", "Au": "12 V (4 at 2.68, 4 at 2.72 and 4 at 3.00 Å) and 2 Au at 3.11 Å"}, "lowest_mixture_of_other_formulas": [{"formula": "V8Au", "space_group": "I4/mmm", "share_of_atoms": 0.6, "formation_energy_eV_per_atom": -0.066, "structure_is_by_analogy": true}, {"formula": "V3Au", "space_group": "Pm-3n", "share_of_atoms": 0.4, "formation_energy_eV_per_atom": -0.121, "structure_is_from": "the Materials Project"}], "energy_above_that_mixture_meV_per_atom": 30}, "structure": {"cell": {"a": 4.364, "b": 12.425, "c": 3.112}, "sites": [["V", "2a", 0, 0, 0], ["V", "4i", 0, 0.3209, 0], ["V", "4j", 0, 0.1663, 0.5], ["Au", "2c", 0.5, 0, 0.5]], "relaxed_in": "r²SCAN", "before_relaxation": {"source": "a calculated one from the Alexandria database", "space_group": "Cmmm", "cell": {"a": 4.438, "b": 12.399, "c": 3.08}, "sites": [["V", "2a", 0, 0, 0], ["V", "4i", 0, 0.3186, 0], ["V", "4j", 0, 0.1641, 0.5], ["Au", "2c", 0.5, 0, 0.5]]}}, "notes_on_the_results": {"notes": ["The relaxed crystal is itself among the listed phases, one from Alexandria.", "In its magnetic order, a distortion strains the crystal by up to 0.2%, which is averaged out in the structure that is given."]}, "run_times": {"relaxation_and_ground_state": ["The learned potential PET-OMat, first guess at the structure, which DFT may not use (6 atoms): 10 s on 4 vCPUs (Intel Xeon).", "Our DFT code, r²SCAN single point, 7 runs (6 atoms, spin-polarised): from 18 s (120 k-points) to 84 s (560 k-points, light settings) on 4 vCPUs (AMD EPYC), summing to 6.9 min.", "Our DFT code, r²SCAN single point, 9 runs (12 atoms, spin-polarised, light settings): from 21 s (280 k-points) to 2.8 min (320 k-points) on 16 vCPUs (AMD EPYC), summing to 9.7 min.", "Our DFT code, r²SCAN relaxation, 5 runs (spin-polarised): from 12 s (6 atoms, 432 k-points, 8 steps) to 56 s (12 atoms, 576 k-points, 5 steps) on 16 vCPUs (AMD EPYC), summing to 3.0 min.", "Our DFT code, r²SCAN single point, 9 runs (6 atoms): from 8 s (560 k-points, light settings) to 37 s (1,080 k-points, spin-polarised) on 4 vCPUs (AMD EPYC), summing to 2.6 min.", "Our DFT code, r²SCAN single point, 13 runs (spin-polarised): from 9 s (12 atoms, 280 k-points, light settings) to 36 s (12 atoms, 576 k-points) on 16 vCPUs (AMD EPYC), summing to 4.2 min.", "Our DFT code, r²SCAN single point with band energies (12 atoms, 576 k-points, bands at 362 k-points, spin-polarised): 49 s on 16 vCPUs (AMD EPYC).", "Our DFT code, r²SCAN single point with density of states (12 atoms, 120 k-points, 960-point k-mesh for the density of states, spin-polarised): 32 s on 16 vCPUs (Intel Xeon).", "Our DFT code, r²SCAN+SOC single point with density of states (12 atoms, 120 k-points, 960-point k-mesh for the density of states): 6.1 min on 16 vCPUs (AMD EPYC).", "Together these used 7.1 vCPU-hours."]}}